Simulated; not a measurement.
{"formula": "LiAu6In", "space_group": "P-6m2", "property": "optical response and colour of a metal", "method": {"name": "r²SCAN", "program": "dft", "known_error": "In our tests on 21 metals, its reflectance near 633 nm missed the measured one by 4 percentage points in the median, but by 19 to 28 in copper, TiN and AuAl₂, and in an earlier test by 38 in VN."}, "notes": ["The spectrum is that of independent particles, without local fields or spin–orbit coupling. The free electrons' damping isn't calculated, but taken as 0.1 eV. The transitions between bands are smeared by 0.1 eV, and their lifetimes, which would smooth peaks and dips, are left out.", "A reflectance is a flat surface's at normal incidence, and the colour is that of its mirror reflection in daylight. They and ε are means over polarisations. The film is free-standing and has that mean ε, and the sunlight is AM1.5G. The sphere is far smaller than the wavelength, and a value for a range is a mean over photon energy.", "r²SCAN puts the filled d bands of Au too high, so any transitions from them begin too low, in a true metal by some tenths of an eV.", "The lowest plasmon is taken as the first energy at which ε₁ rises through zero with an ε₂ under 2, or under 5 if that zero is sharp."], "structure": {"cell": {"a": 5.805, "c": 4.787}, "sites": [["Li", "1a", 0, 0, 0], ["Au", "3j", 0.5008, 0.4992, 0], ["Au", "3k", 0.8361, 0.1639, 0.5], ["In", "1d", "1/3", "2/3", 0.5]], "relaxed_in": "r²SCAN", "starting_structure": "a calculated one from the Alexandria database"}, "values": {"unscreened_plasma_energy_of_free_electrons_eV": 6.99, "least_unscreened_plasma_energy_over_polarisations_eV": 6.71, "polarisation_of_plasmon_and_onset": "along c", "lowest_plasmon_eV": null, "interband_onset_eV": null, "reflectance_percent": {"450 nm": 54, "550 nm": 76, "633 nm": 82, "650 nm": 83}, "permittivity_at_633_nm": {"ε1": -17, "ε2": 8.1}, "interband_ε2": {"0.5 eV": 74, "0.75 eV": 60, "1 eV": 55, "1.25 eV": 25, "1.5 eV": 16, "2 eV": 7.1, "3 eV": 7.5, "5 eV": 4.4}, "plasmonic_quality_−ε1/ε2_at_633_nm": 2.1, "colour_CIELAB": {"L*": 89, "a*": 0, "b*": 18, "C*": 18}, "sunlight_absorbed_by_an_opaque_piece_percent": 22, "daylight_through_a_10_nm_film_percent": 42, "width_of_hyperbolic_range_eV": 0.0, "absorption_of_a_small_sphere_in_water_um2_per_um3": {"400 to 700 nm": 26, "700 to 1350 nm": 1.9}, "mean_interband_ε2_from_800_to_2500_nm": 43}, "ground_state": {"method": "r²SCAN", "program": "dft", "energy_above_hull_meV_per_atom": 5, "magnetic_order": "none"}, "notes_on_the_results": {"notes": ["The free electrons' plasma energy is 6.99 eV (6.7 across c and 7.5 along c). The plasmon is given for light polarised along c, where the crystal conducts best. That polarisation's ε₁ first rises through zero at 5.65 eV, but with an ε₂ of 4.0 that is too damped to count as a plasmon. With such a loss a zero counts only if its width is under a fifth of its energy, and this one's width is 4.13 eV. That polarisation has no plasmon up to 23 eV.", "Up to 8 eV, the mean ε₂ of the transitions between bands has a local peak of 7.4 at 2.9 eV. For light polarised along c, the ε₂ of the transitions between bands is already over 1 at 0.3 eV, the lowest energy that is looked at, so no onset is given.", "At 633 nm, depending on the polarisation, it reflects 83% across c and 81% along c, a contrast of 2 points.", "The absorption of a small sphere of it in water has no strong, clear peak between 0.5 and 5 eV, but rises to 88 μm² per μm³ by 5 eV. The sphere's plasmon needs ε₁ near −3.5 and a small ε₂.", "From 6.08 eV to 6.32 eV, ε₁ is negative for one polarisation and positive for another, and that is the widest of several such stretches. But to count as hyperbolic it has to be larger in size than ε₂ in both, and no such range is 0.05 eV wide. Within that stretch it comes nearest at 6.16 eV, where ε is −0.04 + 4.3i across c and 0.37 + 4.5i along c."]}, "run_times": {"this_property": ["r²SCAN single point with independent-particle optics (8 atoms, 576 k-points, 108 bands, k·p interpolation between the k-points): 2.3 min on 4 vCPUs (Intel Xeon)."]}}